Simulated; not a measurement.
{"formula": "Cs2MgSnBr6", "space_group": "Fm-3m", "property": "Bader charges", "method": {"name": "r²SCAN+rVV10, with Bader's analysis of the density", "program": "our DFT code", "known_error": "In our tests on over 100 crystals, our DFT code's and VASP's mean charges of an element differed by 0.01 e in the median, and by about 0.3 e at most, in perchlorates, where our DFT code's match a calculation with all the electrons."}, "notes": ["A Bader charge is not an oxidation state: in a salt it's usually smaller, and in an alloy it also counts how the atoms share the space.", "Our own script averages the atoms' charges, and gives any maximum of the density on a bond between two like atoms of a non-metal or metalloid to those atoms.", "The values leave out spin–orbit coupling.", "The remaining notes are on the crystal's structure and ground state.", "The gap of a halide in r²SCAN+rVV10 is typically 25 to 35% too narrow, by our tests."], "structure": {"cell": {"a": 11.13}, "sites": [["Cs", "8c", 0.25, 0.25, 0.25], ["Mg", "4a", 0, 0, 0], ["Sn", "4b", 0.5, 0.5, 0.5], ["Br", "24e", 0.2387, 0, 0]], "relaxed_in": "r²SCAN+rVV10", "starting_structure": "a calculated one from the Alexandria database"}, "values": {"mean_charges_e": {"Cs": 0.87, "Mg": 1.71, "Sn": 1.24, "Br": -0.78}, "mean_basin_volumes_Å3": {"Cs": 40.2, "Mg": 5.9, "Sn": 21.8, "Br": 39.4}}, "ground_state": {"method": "r²SCAN+rVV10", "program": "our DFT code", "energy_above_hull_meV_per_atom": 23, "magnetic_order": "none"}, "run_times": {"this_property": ["Our DFT code, r²SCAN+rVV10 single point with Bader charges (10 atoms, 5×5×5 k-mesh): 28 s on 4 vCPUs (Intel Xeon)."]}}